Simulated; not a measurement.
{"formula": "Ba2Cd(BO3)2", "space_group": "C2/m", "property": "surface energy and band edges", "of": {"face": "(1 1 -2)", "termination": "O, with O at 0.15 Å and Ba at 0.24 Å beneath it as cut"}, "method": {"name": "r²SCAN on a slab, with HSE06 for the band edges that are marked so", "program": "dft", "known_error": "In our tests on ten faces, ionisation energies were on average 0.4 eV off in HSE06 and 0.8 in r²SCAN, and up to 1.1 and 1.7 too low (MgO), and seven faces' affinities 0.3 and 0.4 eV off on average, and up to 0.9 and 1.2; the surface energy is untested."}, "notes": ["The band edges are the crystal's own, and leave out the face's states in the gap.", "The cut breaks 14.8 Ba–O (2.81 to 2.92 Å) and 3.7 Cd–O (2.27 Å) bonds per nm², for the two new faces together.", "The slab is bare and stoichiometric. A learned potential (PET-OMat) chose its cut and starting positions, from which r²SCAN relaxed it, with its middle held. A reconstruction may have been missed.", "The remaining notes are on the crystal's structure and ground state.", "The gap in r²SCAN is typically 20 to 30% too narrow, by our tests."], "caution": "Some of these results are doubtful; see the notes after them.", "values": {"surface_energy_J_per_m2": 0.6, "ionisation_energy_eV": 5.1, "electron_affinity_eV": 1.14, "ionisation_energy_hse06_eV": 5.84, "electron_affinity_hse06_eV": 0.81, "gap_at_face_eV": 3.76, "empty_surface_states_below_conduction_bottom_eV": 0.2, "tensile_surface_stress_averaged_over_directions_N_per_m": 0.7, "outer_atoms_move_out_from_slab_middle_A": {"O": -0.45}}, "structure": {"cell": {"a": 9.696, "b": 5.375, "c": 6.561, "beta": 118.63}, "sites": [["Ba", "4i", 0.2106, 0, 0.687], ["Cd", "2a", 0, 0, 0], ["B", "4i", 0.4396, 0, 0.241], ["O", "4i", 0.2816, 0, 0.1732], ["O", "8j", 0.0213, 0.278, 0.2741]], "relaxed_in": "r²SCAN", "starting_structure": "a calculated one from the Materials Project", "slab": {"atoms": 66, "thickness_A": 16.6, "surface_cell": {"a": 5.54, "b": 10.05, "gamma": 103.9}}}, "ground_state": {"method": "r²SCAN", "program": "dft", "energy_above_hull_meV_per_atom": 0, "magnetic_order": "none"}, "notes_on_the_results": {"notes": ["The lowest of the face's empty states lies only 1.34 eV under the vacuum level, and so may reach well outside the face."]}, "run_times": {"this_property": ["The learned potential PET-OMat, first guess at the structure, which DFT may not use (11 atoms): 9 s on 4 vCPUs (AMD EPYC).", "The learned potential PET-OMat, screening and relaxations of candidate slabs, 3 runs (at most 128 atoms): from 1.9 min (1 face) to 5.3 min (12 faces) on 16 vCPUs, summing to 10 min.", "r²SCAN relaxation in a fixed cell, 8 runs (cell with vacuum): from 7 s (22 atoms, 9 k-points, 6 steps) to 29 s (66 atoms, 6 k-points, 6 steps) on 16 vCPUs (AMD EPYC), summing to 2.5 min.", "r²SCAN single point, 8 runs: from 11 s (11 atoms, 80 k-points) to 29 s (33 atoms, 16 k-points, cell with vacuum) on 4 vCPUs (AMD EPYC), summing to 2.2 min.", "r²SCAN single point, 7 runs (cell with vacuum): from 12 s (33 atoms, 16 k-points) to 28 s (66 atoms, 8 k-points) on 16 vCPUs, summing to 2.1 min.", "r²SCAN single point with band energies, 4 runs (cell with vacuum): from 23 s (33 atoms, 16 k-points, bands at 24 k-points) to 58 s (66 atoms, 8 k-points, bands at 22 k-points) on 16 vCPUs, summing to 3.0 min.", "r²SCAN single point with band energies, 2 runs (11 atoms, bands at 1 k-point): 7 s (36 k-points) and 7 s (48 k-points) on 4 vCPUs (AMD EPYC).", "HSE06 single point, 5 runs: from 7 s (11 atoms, 36 k-points) to 71 s (44 atoms, 6 k-points, cell with vacuum) on 16 vCPUs (AMD EPYC), summing to 3.0 min.", "Together these used 5.7 vCPU-hours.", "These runs were for 4 cuts of its faces together."]}}